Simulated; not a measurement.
{"material": "amorphous SiO₂/largely crystalline HfO₂ with an oxide layer of 50% W and 50% Yb, at 10.9×10¹⁴ cations/cm²", "family": "thinner and thicker dipole layers between amorphous silica and largely crystalline hafnia", "design": {"dopant": "Yb", "codopant": "W", "share": 50, "cations": 12}, "added_cations_1e14_per_cm2": {"W": 5.44, "Yb": 5.44}, "method": "Learned potentials made this structure. NEP89 quenched the two films, and PET-MAD relaxed them, and then, with every mass set to 25 u, melted the middle of the stack at 5000 K, held it at 3200 K for 4.5 ps, cooled it to 1400 K in 9 ps and then to 100 K, and relaxed it. r²SCAN in VASP at 420 eV (PAW, Γ point, dipole correction) then relaxed it for up to 12 steps, towards 0.12 eV/Å. Atoms tagged 0 stayed where the potentials put them, and those tagged 2 moved as one body. A threshold shift is the vacuum step of a blank, which is the same stack with a layer of HfO₂, less this stack's. The learned potential is poor for open 4f shells, so it melted Lu in place of Yb, and only the DFT relaxation tells the two apart. There Yb is trivalent, with its 4f electrons held in the core, so their levels are left out of the gap. Our DFT code has no PAW file of Eu, Gd or Yb with 4f in the core, so VASP calculated these cells. The undoped ones are our DFT code's. The blank's layer has as many cations as this one. What HSE06 adds to the blank is taken from a blank with eight. No cell was tested for whether bonds still join the silica to the hafnia.", "check_against_measurements": "At this dose the method failed its check. With La, Al and Y, mean shifts from the blank were 0.37 V off, where predicting no shift gives 0.29, though the three came out in the measured order. From the stack with no layer, which wasn't the check's zero, they were 0.20 V off. The measured values were interpolated or scaled from other doses, and the other elements and quantities are unchecked at this one. No measured shift was compared for W. No measured shift was compared for Yb.", "limits": "There is no silicon channel, gate metal or fixed charge, and the layer was put at the interface by hand. The potentials have no explicit long-range electrostatics. PET-MAD's energies favour large dipoles more than r²SCAN's do, so it probably exaggerates differences between layers. The slab's free faces can set its gap. The melt's height is fixed by an assumed volume for each oxide, which the added thickness mostly repeats.", "note": "This is one small glass. Its step scatters from glass to glass by 0.6 to 1.2 V, depending on the layer, so only the mean of many is a prediction. A state's shares are of its weight inside VASP's PAW spheres, and another division would give other shares.", "zero_of_the_shifts": "The blank only adds HfO₂ to HfO₂, which should shift nothing, yet its vacuum step lies 0.41 ± 0.05 V from that of the stack with no layer, for an unknown cause. So the zero of these shifts is unsure by about that much, and those from the blank were mostly more negative than the measured ones. This layer's mean shift is negative from the blank and positive from the stack with no layer, so the calculation doesn't show which way it moves a threshold.", "threshold_shift_of_all_cells_V": {"mean": -0.281, "standard_error": 0.092, "cells": 128, "mean_from_the_stack_with_no_layer": 0.129}, "r2SCAN": {"vacuum_step_hafnia_less_silica_eV": -2.579, "slab_gap_eV": 1.481, "highest_filled_state_shares": {"O": 0.98, "Si": 0.01, "Hf": 0.0, "W": 0.0, "Yb": 0.01}, "lowest_empty_state_shares": {"O": 0.19, "Si": 0.0, "Hf": 0.03, "W": 0.76, "Yb": 0.01}, "threshold_shift_V": 1.029, "largest_force_left_eV_per_angstrom": 0.702, "dopants": {"W": {"effective_coordination_number": 4.37, "oxygen_bond_angstrom": 1.831, "share_of_its_oxygens_on_Si": 0.08, "share_of_its_oxygens_on_Hf": 0.42}, "Yb": {"effective_coordination_number": 5.31, "oxygen_bond_angstrom": 2.195, "share_of_its_oxygens_on_Si": 0.28, "share_of_its_oxygens_on_Hf": 0.41}}, "Si_O_Si_bridges": 43, "oxygens_on_one_Si": 10, "O_O_bonds": 0}, "structure_from_the_learned_potentials": {"cell_angstrom": [10.5, 10.5, 32.0], "elements": "O Si O Si O O O Si O O Si Si O O Si Si O Si O Si O O O O O O Si O O Si Si O Si O O O O O O O O O Si O Si Si Si Si O O O O O O O O Si Si O O O O Si Si O O Si O O O O Si O O Hf O Hf O O O O O O O Hf Hf O Hf O O O O O O O O O O O Hf O Hf O O O Hf Hf O Hf O Hf O O O O Hf O O O O O Hf Hf Hf O Hf O Hf O O O O O Hf Hf O Hf Hf Hf O Hf O Hf O O O W O O O W O O O O O Yb O O O O W O W O W W O O O Yb O O O Yb O O O Yb O Yb O Yb", "tags": "100110101110011100010110001110011100100000011001011110001000101100111110121121111111111222122111222222212111222122212121222111112221211222211122111111111111111111111111111111111111111", "positions_angstrom": [[6.017, 2.229, 9.86], [8.084, 5.656, 6.788], [2.458, 1.23, 7.984], [5.091, 8.588, 13.731], [4.17, 6.003, 10.1], [4.621, 7.228, 5.693], [2.376, 2.846, 10.068], [8.967, 0.831, 7.372], [5.855, 5.125, 12.035], [6.39, 9.076, 16.618], [3.116, 2.438, 11.445], [7.81, 8.662, 6.989], [7.625, 8.585, 8.622], [8.507, 6.618, 10.989], [4.297, 5.356, 11.575], [6.61, 9.258, 9.802], [8.011, 5.58, 8.416], [2.859, 3.557, 5.955], [8.404, 7.239, 6.461], [6.383, 3.889, 12.932], [5.014, 1.647, 7.431], [6.246, 0.68, 17.788], [10.196, 5.142, 13.172], [6.356, 9.006, 6.357], [0.539, 3.223, 8.152], [4.599, 8.04, 8.156], [5.835, 1.376, 11.241], [9.371, 4.365, 10.584], [6.28, 8.133, 10.833], [5.016, 5.669, 6.107], [3.93, 6.607, 8.582], [9.311, 9.378, 10.824], [1.245, 7.406, 9.434], [3.773, 3.846, 11.866], [9.648, 1.973, 6.424], [4.716, 5.544, 7.685], [6.55, 7.845, 13.73], [10.43, 6.488, 9.14], [6.643, 5.344, 6.023], [5.637, 10.237, 8.946], [2.336, 6.854, 8.34], [2.965, 3.714, 7.566], [6.07, 1.26, 8.578], [2.025, 2.016, 12.552], [0.454, 9.249, 13.976], [10.417, 3.417, 6.634], [4.815, 8.59, 6.627], [2.722, 7.692, 12.33], [9.85, 0.458, 8.667], [0.73, 0.637, 10.8], [9.983, 2.54, 12.35], [4.204, 1.231, 11.365], [1.94, 7.422, 10.935], [3.967, 4.629, 5.36], [7.546, 1.38, 7.93], [0.984, 8.976, 9.232], [0.578, 1.351, 12.232], [3.644, 0.997, 6.842], [3.87, 9.921, 6.412], [9.304, 4.615, 6.403], [6.228, 2.351, 12.468], [1.226, 3.705, 5.651], [9.036, 5.792, 9.746], [9.467, 4.09, 12.193], [8.76, 9.914, 6.584], [3.258, 1.998, 5.595], [10.408, 10.05, 9.882], [0.266, 0.205, 13.336], [8.013, 4.011, 13.085], [6.778, 0.049, 11.11], [3.459, 6.266, 12.637], [2.073, 2.758, 8.519], [6.661, 2.505, 21.042], [3.189, 9.075, 24.818], [8.441, 3.714, 21.266], [8.377, 4.036, 19.166], [1.436, 7.961, 25.104], [3.281, 7.493, 20.875], [1.354, 10.354, 22.654], [10.245, 4.737, 21.036], [9.117, 1.563, 18.328], [9.943, 2.177, 20.923], [8.087, 9.006, 18.844], [4.969, 5.135, 22.619], [3.185, 0.98, 22.482], [3.177, 6.215, 22.518], [4.996, 8.498, 18.969], [10.187, 0.048, 26.206], [8.436, 4.145, 26.633], [4.935, 4.145, 26.64], [3.103, 4.878, 20.854], [8.438, 1.339, 26.582], [1.439, 9.399, 26.63], [5.032, 10.392, 22.648], [3.178, 10.054, 20.953], [4.931, 2.424, 22.962], [10.186, 9.075, 24.817], [8.435, 9.397, 26.632], [4.936, 6.588, 26.583], [3.188, 5.295, 26.209], [10.184, 1.298, 24.622], [3.189, 0.044, 26.209], [1.434, 6.589, 26.575], [8.448, 2.436, 22.982], [1.433, 1.341, 26.579], [10.148, 0.97, 22.546], [10.21, 6.224, 22.523], [10.274, 7.609, 21.07], [6.687, 0.046, 26.209], [3.189, 3.825, 24.818], [8.435, 2.71, 25.107], [8.367, 10.445, 22.392], [6.683, 3.826, 24.819], [3.188, 1.298, 24.627], [4.937, 9.396, 26.636], [1.491, 3.665, 21.21], [6.681, 6.549, 24.627], [1.479, 5.103, 22.776], [6.684, 9.077, 24.817], [1.372, 2.404, 22.857], [10.186, 6.547, 24.622], [8.435, 7.96, 25.106], [6.685, 5.294, 26.211], [1.492, 8.83, 21.168], [4.87, 7.675, 22.966], [6.668, 1.144, 22.513], [8.438, 7.632, 22.974], [6.146, 7.085, 15.887], [1.439, 4.147, 26.632], [3.188, 6.548, 24.625], [4.94, 1.339, 26.585], [6.315, 10.291, 20.365], [8.438, 6.586, 26.576], [4.868, 3.681, 21.19], [6.705, 6.362, 22.515], [10.188, 3.823, 24.817], [4.937, 7.958, 25.108], [1.438, 2.709, 25.105], [10.188, 5.295, 26.206], [1.555, 7.662, 22.907], [4.86, 8.868, 21.286], [10.421, 10.269, 20.534], [4.936, 2.708, 25.109], [6.685, 1.3, 24.625], [0.83, 0.005, 18.019], [1.609, 8.256, 13.375], [6.074, 0.48, 15.797], [7.851, 5.963, 15.408], [10.336, 7.505, 16.937], [7.455, 1.455, 15.369], [1.076, 8.715, 17.263], [1.786, 5.408, 18.166], [4.763, 1.627, 15.931], [6.721, 5.055, 20.738], [1.533, 8.289, 19.093], [9.589, 8.359, 13.869], [8.523, 8.786, 21.074], [2.654, 8.014, 16.893], [6.73, 3.799, 17.103], [4.001, 8.732, 12.53], [5.075, 4.132, 19.067], [1.274, 4.63, 16.637], [2.532, 3.445, 16.246], [6.444, 9.594, 18.662], [4.495, 7.844, 15.024], [0.048, 1.217, 19.19], [6.806, 4.769, 18.717], [6.619, 7.766, 21.074], [1.154, 2.641, 19.175], [0.838, 9.509, 15.549], [3.308, 6.91, 18.633], [5.906, 3.998, 14.499], [5.538, 10.146, 14.246], [6.998, 6.41, 18.112], [8.042, 8.238, 12.056], [1.453, 5.866, 15.423], [3.251, 2.369, 21.04], [10.034, 4.161, 16.313], [8.028, 3.798, 15.418], [4.765, 5.922, 16.815], [4.68, 3.871, 16.26], [8.382, 5.148, 22.69], [9.865, 6.456, 14.772]]}, "structure_after_r2SCAN": {"cell_angstrom": [10.5, 10.5, 32.0], "elements": "O Si O Si O O O Si O O Si Si O O Si Si O Si O Si O O O O O O Si O O Si Si O Si O O O O O O O O O Si O Si Si Si Si O O O O O O O O Si Si O O O O Si Si O O Si O O O O Si O O Hf O Hf O O O O O O O Hf Hf O Hf O O O O O O O O O O O Hf O Hf O O O Hf Hf O Hf O Hf O O O O Hf O O O O O Hf Hf Hf O Hf O Hf O O O O O Hf Hf O Hf Hf Hf O Hf O Hf O O O W O O O W O O O O O Yb O O O O W O W O W W O O O Yb O O O Yb O O O Yb O Yb O Yb", "tags": "100110101110011100010110001110011100100000011001011110001000101100111110121121111111111222122111222222212111222122212121222111112221211222211122111111111111111111111111111111111111111", "positions_angstrom": [[6.0, 2.234, 9.863], [8.084, 5.656, 6.788], [2.458, 1.23, 7.984], [5.246, 8.365, 13.573], [4.147, 5.999, 10.091], [4.621, 7.228, 5.693], [2.339, 2.832, 10.075], [8.967, 0.831, 7.372], [5.847, 5.086, 11.933], [6.811, 8.812, 16.246], [3.11, 2.374, 11.417], [7.81, 8.662, 6.989], [7.625, 8.585, 8.622], [8.558, 6.469, 11.007], [4.28, 5.281, 11.521], [6.635, 9.281, 9.805], [8.011, 5.58, 8.416], [2.859, 3.557, 5.955], [8.404, 7.239, 6.461], [6.395, 3.863, 12.821], [5.014, 1.647, 7.431], [6.669, 0.438, 17.424], [10.28, 4.867, 13.094], [6.356, 9.006, 6.357], [0.539, 3.223, 8.152], [4.599, 8.04, 8.156], [5.816, 1.344, 11.223], [9.476, 4.274, 10.416], [6.329, 8.142, 10.841], [5.016, 5.669, 6.107], [3.93, 6.607, 8.582], [9.343, 9.365, 10.803], [1.24, 7.405, 9.41], [3.808, 3.763, 11.81], [9.648, 1.973, 6.424], [4.716, 5.544, 7.685], [6.653, 7.494, 13.549], [10.43, 6.488, 9.14], [6.643, 5.344, 6.023], [5.637, 10.237, 8.946], [2.336, 6.854, 8.34], [2.965, 3.714, 7.566], [6.07, 1.26, 8.578], [2.022, 1.985, 12.546], [0.479, 9.184, 13.873], [10.417, 3.417, 6.634], [4.815, 8.59, 6.627], [2.744, 7.585, 12.282], [9.85, 0.458, 8.667], [0.822, 0.588, 10.743], [9.944, 2.398, 12.215], [4.185, 1.157, 11.324], [1.92, 7.384, 10.913], [3.967, 4.629, 5.36], [7.546, 1.38, 7.93], [0.984, 8.976, 9.232], [0.611, 1.284, 12.165], [3.644, 0.997, 6.842], [3.87, 9.921, 6.412], [9.304, 4.615, 6.403], [6.153, 2.3, 12.484], [1.226, 3.705, 5.651], [9.068, 5.736, 9.695], [9.51, 3.963, 12.003], [8.76, 9.914, 6.584], [3.258, 1.998, 5.595], [10.428, 10.047, 9.853], [0.286, 0.133, 13.248], [8.028, 3.929, 12.787], [6.814, 0.063, 11.064], [3.403, 6.132, 12.603], [2.073, 2.758, 8.519], [7.04, 2.189, 20.581], [3.542, 8.71, 24.316], [8.803, 3.4, 20.826], [8.792, 3.792, 18.763], [1.79, 7.595, 24.602], [3.638, 7.183, 20.411], [1.711, 10.037, 22.218], [10.6, 4.428, 20.606], [9.487, 1.143, 17.851], [10.326, 1.908, 20.474], [8.497, 8.688, 18.428], [5.325, 4.799, 22.151], [3.544, 0.656, 21.998], [3.553, 5.887, 22.025], [5.336, 8.246, 18.545], [10.54, -0.318, 25.704], [8.789, 3.78, 26.131], [5.288, 3.779, 26.138], [3.495, 4.549, 20.39], [8.792, 0.974, 26.08], [1.792, 9.034, 26.128], [5.389, 10.065, 22.172], [3.531, 9.729, 20.521], [5.281, 2.078, 22.464], [10.539, 8.71, 24.315], [8.788, 9.032, 26.13], [5.289, 6.223, 26.081], [3.541, 4.93, 25.707], [10.537, 0.933, 24.12], [3.542, -0.321, 25.707], [1.787, 6.224, 26.073], [8.812, 2.111, 22.501], [1.786, 0.975, 26.077], [10.513, 0.654, 22.057], [10.564, 5.906, 22.038], [10.633, 7.321, 20.637], [7.04, -0.32, 25.707], [3.542, 3.46, 24.316], [8.788, 2.344, 24.605], [8.737, 10.138, 21.943], [7.036, 3.461, 24.317], [3.542, 0.933, 24.125], [5.29, 9.031, 26.134], [1.857, 3.38, 20.739], [7.034, 6.184, 24.125], [1.852, 4.792, 22.278], [7.037, 8.712, 24.315], [1.73, 2.084, 22.375], [10.539, 6.182, 24.12], [8.788, 7.595, 24.604], [7.038, 4.929, 25.709], [1.847, 8.531, 20.756], [5.222, 7.34, 22.479], [7.026, 0.789, 22.005], [8.785, 7.3, 22.498], [6.442, 6.774, 15.56], [1.792, 3.782, 26.13], [3.541, 6.183, 24.123], [5.293, 0.974, 26.083], [6.737, 9.969, 19.969], [8.791, 6.221, 26.074], [5.219, 3.342, 20.722], [7.05, 6.032, 22.031], [10.541, 3.458, 24.315], [5.29, 7.593, 24.606], [1.791, 2.344, 24.603], [10.541, 4.93, 25.704], [1.916, 7.324, 22.447], [5.221, 8.552, 20.805], [10.776, 10.01, 20.121], [5.289, 2.343, 24.607], [7.038, 0.935, 24.123], [1.426, -0.172, 17.732], [1.631, 8.135, 13.347], [6.444, 0.281, 15.457], [8.214, 5.77, 15.13], [10.572, 7.273, 16.666], [7.791, 1.277, 14.946], [1.336, 8.479, 16.972], [2.062, 5.197, 17.922], [5.108, 1.409, 15.616], [7.033, 4.72, 20.302], [1.853, 8.045, 18.743], [9.638, 8.272, 13.774], [8.876, 8.488, 20.62], [2.828, 7.718, 16.452], [7.149, 3.531, 16.712], [4.063, 8.561, 12.469], [5.459, 3.693, 18.6], [1.53, 4.302, 16.44], [2.849, 3.158, 16.06], [6.845, 9.284, 18.213], [4.746, 7.692, 14.94], [0.434, 0.983, 18.754], [7.195, 4.478, 18.307], [6.972, 7.436, 20.612], [1.44, 2.512, 18.678], [0.915, 9.471, 15.418], [3.639, 6.669, 18.184], [6.077, 4.065, 14.409], [5.846, 9.904, 13.935], [7.346, 6.145, 17.719], [8.129, 8.144, 11.991], [1.666, 5.516, 15.182], [3.587, 2.044, 20.561], [10.3, 3.79, 16.148], [8.413, 3.645, 14.996], [5.015, 5.682, 16.639], [4.969, 3.57, 16.208], [8.726, 4.837, 22.213], [10.175, 6.35, 14.566]]}, "run_times": ["melt and quench of 2 cells with the learned potential PET-MAD, 64 runs (183 atoms): 2,363 to 5,221 s each on 4 vCPUs (AMD EPYC, Intel Xeon).", "r²SCAN relaxation in VASP, 128 runs (183 atoms): 1,918 to 6,652 s each on 16 vCPUs (AMD EPYC, Intel Xeon).", "HSE06 single point in VASP, 4 runs (183 atoms): 1,917 to 3,871 s each on 16 vCPUs (AMD EPYC)."]}